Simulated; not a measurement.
{"formula": "Sr2CrNpO6", "space_group": "P-1", "property": "magnetic ordering temperature, exchange couplings and magnons", "method": {"name": "r²SCAN+U (U = 1 eV on Cr and 1 eV on Np) fit to collinear orders' energies, with a classical Monte Carlo", "program": "The DFT code and UppASD 6.0.2", "known_error": "On oxides and fluorides with a U it was mostly too low, and came within a quarter of the measured ordering temperature for 7 of 9 in our first test but only 1 of 11 in a second, where it gave 0.1 to 2 times the measured one, and it was far too high for a ferromagnetic iodide."}, "notes": ["The couplings are from the energies of collinear orders, with the relaxed crystal held. 24 runs were made, in cells of up to 40 atoms. The k-meshes have 16 to 36 points.", "The Curie–Weiss temperature is much rougher than an ordering temperature, and can have the wrong sign where couplings compete.", "With a U the couplings and magnons may still be too strong. Classical spins order too low, which can hide that in the temperature.", "The remaining notes are on the crystal's structure and ground state.", "The crystal's structure is within 0.1 Å of space group C2/m.", "The ground state's moments on neptunium are the spins alone, without the orbital moments that spin–orbit coupling brings. The real moments on neptunium, and their order, may be quite different, or they may vanish.", "In our tests on oxides, the gap in r²SCAN with a U missed measured ones by 0.5 eV on average, and was about as often too wide as too narrow.", "With spin–orbit coupling a gap in r²SCAN+U is usually too narrow, so it needn't be nearer the real one than the gap without.", "r²SCAN+U can choose the wrong magnetic order, or give one to a crystal that really has none.", "With a U, an order of the d orbitals can distort a crystal far more than it really does."], "caution": "The crystal's structure or ground state is in some doubt; see the notes after the results.", "values": {"neel_temperature_K": null}, "structure": {"cell": {"a": 5.694, "b": 5.745, "c": 5.748, "alpha": 90.88, "beta": 119.63, "gamma": 119.13}, "sites": [["Sr", "2i", 0.4936, 0.24, 0.7495], ["Cr", "1a", 0, 0, 0], ["Np", "1g", 0, 0.5, 0.5], ["O", "2i", 0.0091, 0.7995, 0.2818], ["O", "2i", 0.0738, 0.3143, 0.2438], ["O", "2i", 0.4848, 0.2059, 0.1984]], "relaxed_in": "r²SCAN+U (U = 1 eV on Cr and 1 eV on Np)", "starting_structure": "a calculated one, made by putting other elements into a structure from the Materials Project or the Crystallography Open Database and relaxing it with the learned potential PET-OMat"}, "ground_state": {"method": "r²SCAN+U", "program": "dft", "energy_above_hull_meV_per_atom": 14, "magnetic_order": "antiferromagnetic"}, "notes_on_the_results": {"notes": ["Because of the f moments of Np, none of the figures below is given as a value.", "They are fitted to E = −Σ J e·e over pairs of unit vectors, so a positive J favours parallel spins. There are 16 couplings, out to 7.0 Å, which take in those of longer bonds. Of the couplings, 7 are too small to tell from none, and taken as none. The fit misses the energies by 0.19 meV per spin, where those energies span 8.6 meV per spin. With only 7 of the couplings it misses by 0.44, so the others may be standing in for something else, and the results are rough. The spins are Cr 3.0 and Np 2.0 μB, by the orders' net moments. Spin–orbit coupling is left out, and the functional describes the f moments of Np badly, so what follows may be far from the truth.", "The chief couplings in meV, each with the first atom's number of such neighbours and how their spins lie: Cr–Np +1.73 (2 at 4.03 Å, parallel), −1.17 (2 at 4.07 Å, opposed), −1.37 (2 at 4.09 Å, opposed); Cr–Cr −0.78 (2 at 5.69 Å, opposed), −0.70 (2 at 5.75 Å, opposed), −0.50 (2 at 5.75 Å, parallel), −0.38 (2 at 5.75 Å, opposed), −0.64 (2 at 5.79 Å, parallel); Np–Np +0.27 (2 at 5.69 Å, opposed).", "All of one atom's couplings add up to: Cr +9.97, Np +7.99 meV. In such a sum each counts as positive where it favours this order. In the model, parallel spins lie 6.7 meV per spin above this order, with the structure held.", "In the model this order is stable against every small turn, so no spiral, canting or other order lies lower.", "In a classical Monte Carlo (UppASD) it orders at 24 K, against 35 K in mean field. The Curie–Weiss temperature is −21 K for these classical spins.", "Magnons, by UppASD's linear spin-wave theory without anisotropy: their band is 10 meV wide, and long waves travel at 2.8 km/s in the fastest direction and 1.6 in the slowest.", "With the same couplings, quantum spins that all had one S would have mean-field and Curie–Weiss temperatures (S + 1)/S times as large as these classical ones. But the model's moments differ in size, and if the real spins do too, no such factor holds.", "The remaining notes are on the crystal's structure and ground state.", "The crystal's relaxation began in space group I4/m with 10 atoms in the primitive cell, and didn't keep that symmetry."]}, "run_times": {"this_property": ["r²SCAN+U single point, 24 runs (spin-polarised): from 23 s (20 atoms, 36 k-points) to 2.2 min (40 atoms, 16 k-points) on 16 vCPUs, summing to 30 min.", "UppASD, classical Heisenberg Monte Carlo temperature scan with the model's ground state and spin waves (4 spins and 24 couplings per cell, supercells of some thousands of spins): 19 s on 16 vCPUs (AMD EPYC).", "Together these used 8.1 vCPU-hours."]}}